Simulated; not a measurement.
{"fragment": "Ru(C2H4)Cp(CO)2", "formula": "RuC9H9O2", "abbreviations": {"Cp": "cyclopentadienyl, C5H5"}, "face": "Ru(0001)", "about": "Part of a network of reactions for the thermal atomic layer deposition of Ru on itself. The slab was cut from the crystal at rev-vdW-DF2's lattice (a = 2.711, c = 4.276 Å), and is 6.4 Å thick, with its lowest 50% of atoms held. In rev-vdW-DF2's tests of this slab with Cl, CO and an adatom, a finer k-mesh than the energies' moved an energy of adsorption by up to 0.01 eV (0.5%), a wider cell (where the site was the same) by 0.01 eV (0.6%), and more held layers by 0.07 eV (3.3%), where the percentages are of those energies' mean size.", "method": "Plane-wave PAW DFT. rev-vdW-DF2 made the structures and vibrations, from starts that learned potentials proposed, and r²SCAN+rVV10, optB88-vdW and RPBE are single points on those structures. optB88-vdW is close kin to rev-vdW-DF2, so their agreement shows little, and RPBE has no dispersion, so it binds large fragments too weakly. A star marks what is adsorbed. Each fragment is alone in its cell on a clean face, where a film that grows is crowded and rough. Energies are electronic, with no zero-point energy unless they say so. The slab is Ru100, with its lowest 50 atoms held, in a cell of 1.59 nm² by 25 Å, with a dipole correction. Its k-mesh is 2×2 shifted for structures and 3×3 shifted for energies, which are extrapolated from a Gaussian smearing of 0.2 eV. Each energy had a search for lower electronic states. rev-vdW-DF2's also tested for a magnet, and the other methods have spin only where it found one. Free molecules and solids were relaxed in rev-vdW-DF2 too, in cells and meshes of their own, and each method has one cutoff for them and the slab. Atoms count as bonded within 1.22 times the sum of their covalent radii plus 0.1 Å, and hollows of different stacking aren't told apart. Wavenumbers are with the slab held still, so by the reduced mass the stretch of a bond to one of its atoms is too low, by up to about half where that atom is much the lighter.", "search": "The learned potential PET-MAD relaxed 64 starts, which were made by docking it at random sites. It then tried 32 changes to the lowest. Another learned potential relaxed 96 more starts. DFT relaxed 5 of the proposed structures. Its state came from none of those searches' starts, but from a second search or a saddle's descent.", "known_errors": ["Against 9 binding energies of H, O and small molecules on Ru, Rh and Ir, derived from measurements, the mean absolute error was 0.33 eV (29% of the mean size) in rev-vdW-DF2, 0.49 (43%) in r²SCAN+rVV10, 0.33 (29%) in optB88-vdW and 0.29 (25%) in RPBE. In rev-vdW-DF2, all of them were too strong. RPBE's error is mostly that of NH₃ and two alkanes, which it binds too weakly or not at all. In rev-vdW-DF2, 7 differences between them of over 0.2 eV (0.61 on average) were 25% off, and 100% had the right sign. So rev-vdW-DF2 missed our pass mark (0.2 eV and 25%, with differences under 50% off and 85% right in sign). Trends between faces are barely tested. No measured case had a halogen, a precursor or a large ligand, or was on Mo or a compound.", "In all 26 whole reactions that were checked against tabulated enthalpies (of metal halides, carbonyls and RuO₄), all four methods put the way from the gaseous precursor to the film too far uphill, by a mean 1.6 to 1.9 eV a molecule (47% to 57% of the mean size). Their spread doesn't show this error, and how it's shared among the steps is unknown.", "A random 75 early fragments were searched again, about three times as hard and from another seed. In rev-vdW-DF2 that found a state over 0.1 eV lower (3% of a mean formation energy) in 6 of them, by at most 0.8 eV. The larger ones among them had had about 50 to 65 starts on PET-MAD, where later ones have 112."], "first_starts_that_became_something_else_on_PET-MAD": {"Ru(C2H4)Cp(CO)* + CO*": 7, "RuCp(CO)2* + C2H4*": 3, "Ru(cyclo[CCHCHCHCH])(C2H4)(CO)2* + H*": 2}, "formation_energy_eV": {"reaction": "Ru(solid) + 9 CH4(g) + 2 H2O(g) → Ru(C2H4)Cp(CO)2* + 15.5 H2(g)", "rev-vdW-DF2": 7.47, "r²SCAN+rVV10": 8.29, "optB88-vdW": 7.46, "RPBE": 11.22, "range": "3.76 eV, 44% of their mean size (0.83 eV without RPBE)", "signs": "agree"}, "in_rev-vdW-DF2": {"bonded": "Ru to 3 Ru; C to 1 Ru (×6); C to 3 Ru", "bonds_to_the_slab_Å": {"Ru1–Ru(s)": [2.57, 2.69, 2.75], "C8–Ru(s)": [2.23], "C10–Ru(s)": [2.25], "C12–Ru(s)": [2.16], "C14–Ru(s)": [2.25], "C16–Ru(s)": [2.26], "C18–Ru(s)": [2.04, 2.09, 2.1], "C20–Ru(s)": [2.16]}, "own_bonds_Å": {"Ru1–C2": 2.19, "Ru1–C5": 2.17, "C2–C5": 1.41, "C8–C10": 1.44, "Ru1–C12": 2.41, "C10–C12": 1.49, "Ru1–H13": 1.92, "C12–H13": 1.16, "C12–C14": 1.49, "C8–C16": 1.48, "C14–C16": 1.44, "Ru1–O19": 2.24, "C18–O19": 1.25, "Ru1–C20": 1.91, "C20–O21": 1.19}, "bader_charge_e": -1.03, "bader_charges_e": {"Ru1": 0.62, "C2": -0.12, "C5": -0.13, "C8": -0.13, "C10": -0.12, "C12": -0.18, "C14": -0.12, "C16": -0.13, "C18": 0.38, "O19": -1.08, "C20": 0.7, "O21": -1.12}, "work_function_eV": {"clean": 5.29, "with_it": 4.83}, "d_band_centre_of_the_bonded_atoms_when_clean_eV": -1.46, "largest_move_of_a_slab_atom_Å": 0.1, "wavenumbers_cm-1": "53 69 83 108 109 143 145 159 175 185 193 219 280 294 321 330 357 370 375 405 445 461 478 490 557 579 697 738 740 767 771 810 846 875 885 893 908 921 939 956 1000 1031 1140 1187 1190 1201 1222 1288 1325 1331 1392 1409 1470 1729 2290 3010 3026 3065 3076 3086 3087 3092 3114", "poses_and_their_eV_above_it_on_the_structures_mesh": [["Ru to 3 Ru; C to 1 Ru (×6); C to 3 Ru", 0.0], ["Ru to 3 Ru; C to 1 Ru (×3); C to 2 Ru; C to 3 Ru (×2); O to 1 Ru (×2)", 0.95], ["Ru to 3 Ru; C to 3 Ru; H to 1 Ru (×2); C to 2 Ru (×2); O to 1 Ru (×2)", 1.08], ["Ru to 3 Ru; C to 2 Ru; H to 1 Ru; C to 1 Ru; C to 3 Ru; O to 1 Ru", 1.17]], "structure_Å": "Ru1 0.00 0.00 2.18; C2 1.80 0.63 3.26; H3 2.60 -0.10 3.07; H4 2.08 1.67 3.06; C5 0.77 0.34 4.18; H6 0.77 -0.62 4.71; H7 0.24 1.15 4.68; C8 -4.51 -1.52 2.16; H9 -5.51 -1.41 2.59; C10 -3.54 -0.46 2.15; H11 -3.72 0.53 2.55; C12 -2.17 -1.05 2.15; H13 -1.56 -0.67 3.07; C14 -2.38 -2.53 2.17; H15 -1.63 -3.20 2.60; C16 -3.78 -2.81 2.17; H17 -4.22 -3.71 2.60; C18 1.11 -2.29 1.36; O19 0.79 -2.06 2.55; C20 -0.60 1.81 2.18; O21 -0.97 2.75 2.82; Ru(s) -1.62 -0.74 0.08; Ru(s) 1.14 -0.70 -0.01; Ru(s) -0.24 1.63 0.06; Ru(s) -4.36 -0.73 0.08; Ru(s) -2.98 -3.13 0.09; Ru(s) -0.29 -3.14 0.05; Ru(s) 2.49 -3.11 0.10"}, "notes_on_the_results": {"doubts": ["It has a ligand that touches its Ru only by another atom than the usual C, which is 2.68 Å away.", "It has a ring that lies on the slab, and holds its Ru by only one carbon, so it's well on the way to splitting."]}, "run_times": ["a search for a fragment's poses with the learned potential PET-MAD (121 atoms): 526 s on 16 vCPUs (AMD EPYC).", "relaxations with a learned potential, and not DFT (121 atoms): 31 s on one shared H100.", "rev-vdW-DF2 relaxation of a slab, 6 runs (100 to 121 atoms): 82 to 776 s each on 16 vCPUs (AMD EPYC).", "rev-vdW-DF2 single point on a slab, with a search for lower electronic states, 2 runs (100 atoms): 47 to 779 s each on 16 vCPUs (AMD EPYC).", "r²SCAN+rVV10 single point on a slab, with a search for lower electronic states, 2 runs (100 to 121 atoms): 266 to 545 s each on 16 vCPUs (AMD EPYC).", "optB88-vdW single point on a slab, with a search for lower electronic states, 2 runs (100 to 121 atoms): 78 to 117 s each on 16 vCPUs (AMD EPYC).", "RPBE single point on a slab, with a search for lower electronic states, 2 runs (100 to 121 atoms): 54 to 111 s each on 16 vCPUs (AMD EPYC).", "a run of the DFT code that needed more memory (121 atoms): 2,804 s on 16 vCPUs (Intel Xeon).", "rev-vdW-DF2 single point on a slab, with a search for lower electronic states (121 atoms): 918 s on 32 vCPUs (AMD EPYC).", "rev-vdW-DF2 force constants of an adsorbate by finite differences in the DFT code, 4 runs (121 atoms): 1,182 to 2,062 s each on 16 vCPUs (AMD EPYC, Intel Xeon)."]}